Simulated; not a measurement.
{"material": "amorphous SiO₂/largely crystalline HfO₂ with an oxide layer of 50% Ba and 50% Nd", "family": "dipole layers between amorphous silica and largely crystalline hafnia", "design": {"dopant": "Ba", "codopant": "Nd", "share": 50}, "added_cations_1e14_per_cm2": {"Ba": 3.63, "Nd": 3.63}, "method": "Learned potentials made this structure. NEP89 quenched the two films, and PET-MAD relaxed them, and then, with every mass set to 25 u, melted the middle of the stack at 5000 K, held it at 3200 K for 4.5 ps, cooled it to 1400 K in 9 ps and then to 100 K, and relaxed it. r²SCAN in our DFT code at 500 eV (PAW, Γ point, dipole correction) then relaxed it for up to 12 steps, towards 0.12 eV/Å. Atoms tagged 0 stayed where the potentials put them, and those tagged 2 moved as one body. The undoped stacks' and crystalline oxides' values were calculated beforehand in our DFT code, with the same PAW files. A threshold shift is the vacuum step of a blank, which is the same stack with a layer of HfO₂, less this stack's. The learned potential is poor for open 4f shells, so it melted La in place of Nd, and only the DFT relaxation tells the two apart. There Nd is trivalent, with its 4f electrons held in the core, so their levels are left out of the gap.", "check_against_measurements": "This method missed its check: for six elements, differences between mean shifts were 0.32 V off, where 0.25 was allowed and predicting no change gives 0.44. That supports a large change's direction, and not its size. The other quantities are unchecked. No measured shift was compared for Ba. No measured shift was compared for Nd.", "limits": "There is no silicon channel, gate metal or fixed charge, and the layer was put at the interface by hand. The potentials have no explicit long-range electrostatics. PET-MAD's energies favour large dipoles more than r²SCAN's do, so it probably exaggerates differences between layers. The slab's free faces can set its gap. The melt's height is fixed by an assumed volume for each oxide, which the added thickness mostly repeats.", "note": "This is one small glass. Its step scatters from glass to glass by 0.6 to 1.2 V, depending on the layer, so only the mean of many is a prediction. A state's shares are as our DFT code divides it among the atoms, and another division would give other shares.", "caution": "Some of these results are doubtful; see the notes after them.", "zero_of_the_shifts": "The blank only adds HfO₂ to HfO₂, which should shift nothing, yet its vacuum step lies 0.26 ± 0.05 V from that of the stack with no layer, for an unknown cause. So the zero of these shifts is unsure by about that much, and those from the blank were mostly more negative than the measured ones.", "threshold_shift_of_all_cells_V": {"mean": -1.04, "standard_error": 0.076, "cells": 128, "mean_from_the_stack_with_no_layer": -0.775}, "r2SCAN": {"vacuum_step_hafnia_less_silica_eV": -2.202, "slab_gap_eV": 2.639, "highest_filled_state_shares": {"Si": 0.07, "O": 0.93, "Hf": 0.0, "Nd": 0.0, "Ba": 0.0}, "lowest_empty_state_shares": {"Si": 0.0, "O": 0.4, "Hf": 0.58, "Nd": 0.01, "Ba": 0.0}, "threshold_shift_V": 0.694, "largest_force_left_eV_per_angstrom": 1.07, "dopants": {"Ba": {"effective_coordination_number": 5.18, "oxygen_bond_angstrom": 2.693, "share_of_its_oxygens_on_Si": 0.76, "share_of_its_oxygens_on_Hf": 0.29}, "Nd": {"effective_coordination_number": 5.83, "oxygen_bond_angstrom": 2.407, "share_of_its_oxygens_on_Si": 0.35, "share_of_its_oxygens_on_Hf": 0.7}}, "Si_O_Si_bridges": 42, "oxygens_on_one_Si": 13, "O_O_bonds": 0}, "structure_from_the_learned_potentials": {"cell_angstrom": [10.5, 10.5, 30.0], "elements": "Si O O O O O O Si O Si O O Si O Si Si O O O O O O O Si O Si Si Si O Si O O Si O Si O O O Si Si O O O O O O Si Si O O O O O O Si Si O O O O O Si Si O O O O Si O Si O Si O Hf Hf O Hf Hf Hf O O Hf Hf O O Hf Hf O Hf O O O O O O O Hf O Hf Hf O O O Hf O O O O O O Hf O O Hf O O O Hf O O O Hf O O O Hf O Hf O O O O O O O Hf Hf O Hf Hf O O O O O O Nd Ba O Ba Ba O O O Ba O Nd Nd O O Nd O", "tags": "000101010101000101100110101010011100000101101001111000110010110010111110122221212221221211212122211112212211221111111222222112211121212112212111111111111111111111", "positions_angstrom": [[4.192, 7.309, 6.451], [10.113, 2.678, 7.127], [5.676, 0.878, 5.329], [6.017, 3.588, 11.198], [7.445, 2.252, 6.835], [3.135, 9.736, 11.858], [2.158, 2.069, 6.606], [3.517, 8.28, 11.372], [2.629, 6.923, 6.224], [8.768, 10.0, 15.5], [1.363, 6.406, 8.552], [4.065, 4.813, 12.41], [7.486, 5.762, 8.786], [6.693, 7.176, 8.672], [5.198, 10.013, 6.148], [9.602, 1.644, 10.347], [8.448, 8.192, 6.585], [7.855, 5.107, 10.232], [8.936, 8.534, 16.187], [10.499, 6.681, 6.184], [5.989, 3.708, 5.461], [3.492, 3.218, 10.487], [2.3, 7.638, 10.527], [3.377, 1.341, 7.401], [7.265, 0.055, 16.055], [1.363, 6.176, 6.924], [7.232, 0.561, 17.622], [5.959, 2.256, 6.212], [9.534, 7.33, 13.387], [1.162, 3.162, 7.287], [6.44, 9.789, 7.17], [1.382, 9.163, 8.28], [1.276, 7.964, 9.227], [0.757, 1.962, 10.599], [8.837, 1.728, 7.432], [5.156, 6.067, 6.092], [8.263, 9.516, 8.988], [6.666, 4.734, 7.832], [5.213, 7.354, 9.289], [3.298, 5.962, 13.324], [4.788, 8.552, 5.545], [3.85, 7.417, 12.731], [4.85, 5.751, 9.984], [4.737, 2.256, 7.312], [9.589, 0.131, 10.944], [1.644, 3.34, 8.843], [6.424, 5.077, 6.238], [8.278, 8.335, 13.154], [8.036, 4.514, 12.865], [8.714, 9.799, 13.862], [1.704, 5.953, 13.158], [8.926, 6.031, 8.102], [8.643, 1.626, 9.04], [3.774, 10.405, 6.818], [7.61, 3.978, 11.458], [9.09, 9.173, 10.333], [4.245, 7.67, 8.049], [7.83, 5.786, 5.737], [4.901, 8.357, 10.488], [1.404, 4.589, 6.601], [0.859, 5.371, 16.032], [3.091, 0.02, 13.293], [8.938, 6.659, 6.592], [8.978, 0.225, 6.82], [1.85, 9.948, 14.231], [2.813, 1.052, 8.899], [10.288, 8.07, 10.107], [2.276, 2.285, 9.852], [2.815, 1.539, 12.836], [4.591, 4.393, 10.907], [8.171, 8.547, 11.513], [8.029, 9.513, 7.377], [9.559, 8.4, 19.451], [9.559, 1.589, 24.244], [4.311, 9.422, 23.143], [0.812, 7.983, 24.668], [6.06, 1.587, 24.245], [9.555, 10.49, 20.313], [9.559, 6.838, 24.243], [4.432, 9.981, 20.883], [2.561, 8.306, 22.851], [7.808, 9.425, 23.146], [2.56, 6.835, 24.24], [7.243, 7.137, 19.853], [0.806, 5.542, 24.61], [0.81, 4.172, 23.142], [7.572, 3.149, 19.517], [7.805, 5.545, 24.616], [2.326, 0.261, 20.521], [4.293, 6.939, 19.862], [7.811, 2.737, 24.67], [0.634, 0.098, 18.765], [6.06, 3.058, 22.855], [4.106, 3.233, 17.027], [7.811, 7.986, 24.671], [4.309, 7.983, 24.669], [7.808, 4.175, 23.144], [5.695, 2.214, 20.019], [0.913, 3.023, 19.522], [6.256, 0.396, 20.633], [7.767, 9.611, 21.064], [2.56, 3.055, 22.849], [4.308, 2.734, 24.669], [4.329, 3.322, 18.987], [7.805, 0.296, 24.619], [9.548, 0.336, 22.659], [0.984, 4.459, 20.98], [6.109, 7.893, 17.423], [0.812, 2.734, 24.668], [2.555, 0.331, 22.658], [4.662, 8.792, 18.56], [8.397, 10.249, 18.387], [1.235, 6.824, 19.728], [2.663, 5.732, 20.502], [2.864, 1.919, 19.498], [9.495, 3.728, 19.13], [6.05, 4.545, 18.912], [0.81, 9.422, 23.142], [9.558, 8.31, 22.855], [6.055, 0.334, 22.659], [0.806, 0.292, 24.612], [4.31, 4.172, 23.142], [2.556, 5.581, 22.657], [2.564, 4.494, 18.847], [7.354, 2.17, 17.669], [6.06, 6.835, 24.244], [6.054, 5.584, 22.657], [5.968, 5.831, 20.482], [0.792, 9.468, 21.066], [8.121, 1.516, 20.467], [4.31, 0.292, 24.614], [9.95, 0.573, 15.744], [6.061, 8.308, 22.855], [8.911, 6.24, 17.875], [9.547, 5.585, 22.658], [0.943, 8.552, 18.748], [8.063, 7.969, 18.017], [9.559, 3.059, 22.855], [2.56, 1.586, 24.242], [2.209, 4.005, 16.539], [4.309, 5.541, 24.613], [3.892, 9.296, 16.878], [7.64, 4.536, 21.016], [0.556, 1.541, 20.762], [2.096, 2.618, 15.19], [1.192, 8.607, 16.839], [9.502, 6.05, 20.276], [10.35, 5.781, 11.464], [4.475, 10.396, 14.133], [9.132, 4.215, 16.475], [0.328, 1.552, 13.408], [0.954, 2.799, 17.503], [3.754, 5.916, 14.868], [8.796, 2.756, 11.24], [4.621, 2.651, 14.25], [4.271, 4.44, 20.946], [1.747, 0.446, 16.581], [5.11, 8.29, 15.094], [2.767, 9.245, 19.233], [6.885, 7.918, 13.798], [0.745, 7.415, 14.954], [5.916, 10.481, 18.525]]}, "structure_after_r2SCAN": {"cell_angstrom": [10.5, 10.5, 30.0], "elements": "Si O O O O O O Si O Si O O Si O Si Si O O O O O O O Si O Si Si Si O Si O O Si O Si O O O Si Si O O O O O O Si Si O O O O O O Si Si O O O O O Si Si O O O O Si O Si O Si O Hf Hf O Hf Hf Hf O O Hf Hf O O Hf Hf O Hf O O O O O O O Hf O Hf Hf O O O Hf O O O O O O Hf O O Hf O O O Hf O O O Hf O O O Hf O Hf O O O O O O O Hf Hf O Hf Hf O O O O O O Nd Ba O Ba Ba O O O Ba O Nd Nd O O Nd O", "tags": "000101010101000101100110101010011100000101101001111000110010110010111110122221212221221211212122211112212211221111111222222112211121212112212111111111111111111111", "positions_angstrom": [[4.192, 7.309, 6.451], [10.113, 2.678, 7.127], [5.676, 0.878, 5.329], [5.983, 3.755, 11.348], [7.445, 2.252, 6.835], [2.983, 9.903, 11.424], [2.158, 2.069, 6.606], [3.499, 8.42, 11.23], [2.629, 6.923, 6.224], [8.813, 10.534, 14.965], [1.363, 6.406, 8.552], [3.967, 5.081, 12.227], [7.486, 5.762, 8.786], [6.693, 7.176, 8.672], [5.198, 10.013, 6.148], [9.525, 1.65, 10.359], [8.448, 8.192, 6.585], [7.862, 5.107, 10.238], [9.158, 9.151, 15.77], [10.499, 6.681, 6.184], [5.989, 3.708, 5.461], [3.611, 3.416, 10.22], [2.356, 7.61, 10.445], [3.377, 1.341, 7.401], [7.294, 0.608, 15.511], [1.363, 6.176, 6.924], [7.283, 1.228, 17.046], [5.959, 2.256, 6.212], [9.446, 7.432, 13.347], [1.162, 3.162, 7.287], [6.44, 9.789, 7.17], [1.515, 9.146, 8.133], [1.361, 8.002, 9.126], [0.564, 2.116, 10.503], [8.837, 1.728, 7.432], [5.156, 6.067, 6.092], [8.263, 9.516, 8.988], [6.666, 4.734, 7.832], [5.213, 7.354, 9.289], [3.212, 6.207, 13.14], [4.788, 8.552, 5.545], [3.772, 7.748, 12.742], [4.922, 5.83, 9.914], [4.737, 2.256, 7.312], [9.609, 0.121, 10.908], [1.644, 3.34, 8.843], [6.424, 5.077, 6.238], [8.256, 8.482, 12.994], [8.137, 4.584, 12.867], [8.63, 10.064, 13.417], [1.632, 6.271, 12.949], [8.926, 6.031, 8.102], [8.643, 1.626, 9.04], [3.774, 10.405, 6.818], [7.614, 4.016, 11.483], [9.141, 9.207, 10.273], [4.245, 7.67, 8.049], [7.83, 5.786, 5.737], [4.942, 8.397, 10.475], [1.404, 4.589, 6.601], [0.902, 5.927, 15.676], [2.964, 0.517, 12.605], [8.938, 6.659, 6.592], [8.978, 0.225, 6.82], [1.849, 10.611, 13.754], [2.813, 1.052, 8.899], [10.39, 8.178, 10.003], [2.299, 2.287, 9.959], [2.626, 1.892, 11.734], [4.585, 4.516, 10.805], [8.205, 8.455, 11.359], [8.029, 9.513, 7.377], [9.622, 9.036, 18.891], [9.652, 2.363, 23.637], [4.404, 10.196, 22.536], [0.906, 8.757, 24.06], [6.153, 2.361, 23.637], [9.63, 11.182, 19.691], [9.652, 7.612, 23.636], [4.546, 10.66, 20.265], [2.654, 9.08, 22.243], [7.902, 10.199, 22.539], [2.654, 7.609, 23.633], [7.332, 7.862, 19.323], [0.9, 6.317, 24.002], [0.903, 4.946, 22.534], [7.687, 3.878, 18.891], [7.898, 6.319, 24.009], [2.402, 0.995, 19.953], [4.36, 7.658, 19.209], [7.904, 3.511, 24.063], [0.577, 0.734, 18.104], [6.154, 3.832, 22.248], [4.227, 3.712, 16.516], [7.904, 8.761, 24.064], [4.403, 8.758, 24.062], [7.902, 4.949, 22.537], [5.825, 2.966, 19.493], [1.005, 3.702, 18.845], [6.361, 1.146, 20.058], [7.837, 10.346, 20.47], [2.653, 3.829, 22.242], [4.401, 3.508, 24.062], [4.44, 3.995, 18.43], [7.898, 1.07, 24.012], [9.641, 1.11, 22.052], [1.081, 5.16, 20.345], [6.109, 8.656, 16.865], [0.906, 3.508, 24.061], [2.649, 1.105, 22.051], [4.69, 9.57, 18.037], [8.397, 10.88, 17.838], [1.301, 7.512, 19.16], [2.723, 6.404, 19.871], [2.976, 2.664, 19.005], [9.6, 4.454, 18.5], [6.145, 5.254, 18.298], [0.904, 10.196, 22.535], [9.652, 9.084, 22.248], [6.148, 1.109, 22.052], [0.9, 1.067, 24.004], [4.403, 4.947, 22.535], [2.65, 6.355, 22.05], [2.675, 5.178, 18.184], [7.417, 2.834, 17.056], [6.154, 7.61, 23.636], [6.147, 6.358, 22.05], [6.052, 6.544, 19.874], [0.882, 10.196, 20.462], [8.236, 2.237, 19.816], [4.404, 1.067, 24.007], [9.971, 1.13, 15.136], [6.154, 9.082, 22.248], [8.866, 6.86, 17.324], [9.641, 6.359, 22.051], [1.001, 9.232, 18.196], [8.085, 8.63, 17.508], [9.653, 3.834, 22.248], [2.653, 2.36, 23.634], [2.407, 4.629, 15.917], [4.403, 6.316, 24.006], [4.002, 10.212, 16.33], [7.741, 5.257, 20.394], [0.645, 2.226, 20.103], [2.352, 3.163, 14.569], [1.43, 9.191, 16.312], [9.602, 6.688, 19.62], [10.314, 5.951, 11.216], [4.421, 11.053, 13.386], [9.044, 4.956, 15.74], [0.387, 2.443, 13.094], [1.069, 3.25, 16.89], [3.622, 5.965, 14.672], [8.621, 2.699, 11.278], [4.851, 3.017, 13.933], [4.366, 5.189, 20.351], [1.754, 1.065, 16.038], [5.112, 9.139, 14.605], [2.798, 10.04, 18.606], [6.859, 8.085, 13.621], [0.719, 7.903, 14.592], [5.958, 11.244, 17.969]]}, "notes_on_the_results": {"known_limit": "Where our DFT code holds a lanthanide's 4f shell in the core, it uses pslibrary's PAW files with an added f projector. That projector was set by agreement with VASP, so a repeat in VASP isn't wholly independent. "}, "run_times": ["melt and quench of 2 cells with the learned potential PET-MAD, 64 runs (162 atoms): 2,136 to 4,537 s each on 4 vCPUs (AMD EPYC, Intel Xeon).", "r²SCAN relaxation in our DFT code, 128 runs (162 atoms): 134 to 1,223 s each on 16 vCPUs (AMD EPYC, Intel Xeon).", "HSE06 single point in our DFT code, 4 runs (162 atoms): 414 to 756 s each on 16 vCPUs (AMD EPYC, Intel Xeon)."]}